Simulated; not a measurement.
{"formula": "Cu2InBSe4", "space_group": "I-4", "property": "surface energy and band edges", "of": {"face": "(1 0 1)", "terminations": ["Cu, with Se at 0.31 Å beneath it as cut", "Se, with B at 0.64 Å beneath it as cut"]}, "method": {"name": "r²SCAN on a slab, with HSE06 for the band edges that are marked so", "program": "dft", "known_error": "In our tests on ten faces, ionisation energies were on average 0.4 eV off in HSE06 and 0.8 in r²SCAN, and up to 1.1 and 1.7 too low (MgO), and seven faces' affinities 0.3 and 0.4 eV off on average, and up to 0.9 and 1.2; the surface energy is untested."}, "notes": ["The cut breaks 9.0 Cu–Se (2.40 to 2.46 Å) and 3.0 B–Se (2.09 Å) bonds per nm², for the two new faces together.", "The slab's two sides differ, so its energy and stress are their means, and any pair of numbers is in the order of the terminations.", "The slab is bare and stoichiometric. A learned potential (PET-OMat) chose its cut and starting positions, from which r²SCAN relaxed it, with its middle held. A reconstruction may have been missed.", "The remaining notes are on the crystal's structure and ground state.", "r²SCAN puts Cu's and Ag's filled d levels too high, so such a compound's gap is typically 0.6 to 1.1 eV too narrow, and can close."], "caution": "Some of these results are doubtful; see the notes after them.", "structure": {"cell": {"a": 5.515, "c": 10.827}, "sites": [["Cu", "2a", 0, 0, 0], ["Cu", "2c", 0, 0.5, 0.25], ["In", "2b", 0, 0, 0.5], ["B", "2d", 0, 0.5, 0.75], ["Se", "8g", 0.2059, 0.2615, 0.8579]], "relaxed_in": "r²SCAN", "starting_structure": "a calculated one from the Open Quantum Materials Database", "slab": {"atoms": 40, "thickness_A": 24.6, "surface_cell": {"a": 5.52, "b": 6.67, "gamma": 114.4}}}, "values": {"mean_surface_energy_J_per_m2": 0.31, "ionisation_energy_eV": [5.13, 5.33], "electron_affinity_eV": [4.16, 4.37], "ionisation_energy_hse06_eV": [5.62, 5.8], "electron_affinity_hse06_eV": [3.91, 4.09], "mean_tensile_surface_stress_averaged_over_directions_N_per_m": 0.3, "outer_atoms_move_out_from_slab_middle_A": [{"Cu": -0.87}, {"Se": -0.23}]}, "ground_state": {"method": "r²SCAN", "program": "dft", "energy_above_hull_meV_per_atom": 51, "magnetic_order": "none"}, "notes_on_the_results": {"notes": ["Relaxing moves Cu atoms by up to 1.1 Å, so the values are of a face that has rearranged, and may no longer end as it was cut."]}, "run_times": {"this_property": ["The learned potential PET-OMat, first guess at the structure, which DFT may not use (8 atoms): 13 s on 4 vCPUs (Intel Xeon).", "The learned potential PET-OMat, screening and relaxations of candidate slabs, 4 runs (at most 128 atoms): from 65 s (1 face) to 4.3 min (13 faces) on 16 vCPUs, summing to 8.2 min.", "r²SCAN single point, 22 runs: from 23 s (16 atoms, 108 k-points) to 20 min (144 atoms, 20 k-points, cell with vacuum) on 16 vCPUs, summing to 75 min.", "r²SCAN single point, 5 runs: from 35 s (8 atoms, 220 k-points) to 73 s (16 atoms, 132 k-points) on 4 vCPUs, summing to 4.5 min.", "r²SCAN single point, 4 runs: from 18 s (8 atoms, 216 k-points) to 2.4 min (24 atoms, 30 k-points, cell with vacuum) on 4 vCPUs, summing to 3.8 min.", "r²SCAN relaxation in a fixed cell (24 atoms, 16 k-points, cell with vacuum, 5 steps): 3.8 min on 4 vCPUs (Intel Xeon Platinum 8488C).", "r²SCAN relaxation in a fixed cell, 6 runs (cell with vacuum): from 71 s (72 atoms, 8 k-points, 6 steps) to 9.6 min (144 atoms, 4 k-points, 7 steps) on 16 vCPUs, summing to 18 min.", "r²SCAN relaxation in a fixed cell (24 atoms, 16 k-points, cell with vacuum, 6 steps): 5 s on one H100 GPU.", "r²SCAN single point with band energies, 4 runs (cell with vacuum): from 92 s (40 atoms, 30 k-points, bands at 29 k-points) to 6.4 min (144 atoms, 6 k-points, bands at 14 k-points) on 16 vCPUs, summing to 16 min.", "r²SCAN single point with band energies, 2 runs (8 atoms, bands at 1 k-point): 10 s (5×5×5 k-mesh) and 11 s (128 k-points) on 4 vCPUs (Intel Xeon).", "HSE06 single point with band energies (8 atoms, 5×5×5 k-mesh, bands at 2 k-points): 38 s on 16 vCPUs (AMD EPYC).", "HSE06 single point, 3 runs (cell with vacuum): from 64 s (24 atoms, 9 k-points) to 2.3 min (48 atoms, 6 k-points) on 16 vCPUs, summing to 5.5 min.", "Together these used 34 vCPU-hours and 5 s of an H100.", "These runs were for 6 cuts of its faces together."]}}